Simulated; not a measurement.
{"formula": "Lu2Si2O7", "space_group": "P4_32_12", "property": "Bader charges", "method": {"name": "r²SCAN, with Bader's analysis of the density", "program": "our DFT code", "known_error": "In our tests on over 100 crystals, our DFT code's and VASP's mean charges of an element differed by 0.01 e in the median, and by about 0.3 e at most, in perchlorates, where our DFT code's match a calculation with all the electrons."}, "notes": ["Sites are numbered by element in the order of the structure's list, and are given only where an element's atoms differ by 0.05 e or more.", "A Bader charge is not an oxidation state: in a salt it's usually smaller, and in an alloy it also counts how the atoms share the space.", "Our own script averages the atoms' charges, and gives any maximum of the density on a bond between two like atoms of a non-metal or metalloid to those atoms.", "The remaining notes are on the crystal's structure and ground state.", "A real form can lie above another if it is made at high pressure or temperature. DFT can also misrank two forms, as r²SCAN puts rutile above anatase, and hcp Co above bcc.", "The gap in r²SCAN is typically 20 to 30% too narrow, by our tests."], "caution": "The crystal's structure or ground state is in some doubt; see the notes after the results.", "structure": {"cell": {"a": 6.556, "c": 11.953}, "sites": [["Lu", "8b", 0.1247, 0.3523, 0.3841], ["Si", "8b", 0.0987, 0.1528, 0.8721], ["O", "4a", 0.185, 0.185, 0], ["O", "8b", 0.0286, 0.0684, 0.6248], ["O", "8b", 0.0535, 0.6649, 0.3238], ["O", "8b", 0.1385, 0.3058, 0.2017]], "relaxed_in": "r²SCAN", "starting_structure": "a measured one from the Crystallography Open Database"}, "values": {"mean_charges_e": {"Lu": 2.26, "Si": 3.32, "O": -1.6}, "charges_of_unlike_sites_e": {"O1": -1.69, "O2": -1.58, "O3": -1.58, "O4": -1.58}, "mean_basin_volumes_Å3": {"Lu": 11.6, "Si": 2.8, "O": 14.2}}, "ground_state": {"method": "r²SCAN", "program": "our DFT code", "energy_above_hull_meV_per_atom": 9, "magnetic_order": "none"}, "notes_on_the_results": {"notes": ["The remaining notes are on the crystal's structure and ground state.", "The crystal lies 9 meV per atom above another structure of this formula, a measured one (COD 8100597) in space group C2/m."]}, "run_times": {"this_property": ["Our DFT code, r²SCAN single point with Bader charges (44 atoms, 72 k-points): 39 s on 16 vCPUs (AMD EPYC)."]}}